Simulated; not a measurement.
{"series": "Capture at the (+1/0) level of defects on a site of O in wurtzite BeO", "what_changes": "the atom that is put in", "about": "These values are gathered from the members' own records, and the series may have further members that aren't given here. A pair of members is compared in the methods that have both. The methods disagree on it if two put it in opposite orders, each by more than any stated margin, and it's otherwise too close to tell if one is within that margin. Signs are counted likewise. A percentage is null where the mean size is within the margin. Agreement between methods doesn't show that they're right.", "quantities": [{"quantity": "the level above the valence band, in eV", "methods_and_checks": ["DFT, in supercells of 120 to 224 sites, with the screened hybrid HSE06, r²SCAN with 1/ε∞ of exact exchange (DD-r²SCAN), the middle-range hybrid HISS and plain r²SCAN. Each has its own band edges and its own curves, along the line between the two charges' minima. A small v is a vacancy. HSE06's levels passed their lab check, missing 55 measured ones, mostly in Si, Ge and GaN, by 0.13 eV on average (10% of the gap), while HISS's and r²SCAN's failed it. HSE06's differences within a host missed by 0.14 eV, nearly their own mean size, its only three in oxides were about 0.4 eV too shallow, and no gate oxide or silicon nitride was checked."], "members": [{"member": "v_O", "HSE06": 4.09, "DD-r²SCAN": 5.45, "HISS": 4.85, "r²SCAN": 3.34}, {"member": "F_O", "note": "0 is never the stable charge. Its own record has further notes.", "HSE06": 8.21, "DD-r²SCAN": 9.49, "HISS": 9.06, "r²SCAN": 7.43}], "agreement": {"margin": 0.03, "all methods": {"on_each_member's_sign": {"agree": 2, "disagree": 0}, "on_each_pair's_order": {"agree": 1, "disagree": 0}}, "DD-r²SCAN against HSE06": {"on_each_member's_sign": {"agree": 2, "disagree": 0}, "on_each_pair's_order": {"agree": 1, "disagree": 0}, "mean_difference": 1.32, "mean_absolute_difference_as_percent_of_the_mean_size": 21.5, "mean_absolute_difference_in_changes_between_members_as_percent_of_their_mean_size": 1.9}, "HISS against HSE06": {"on_each_member's_sign": {"agree": 2, "disagree": 0}, "on_each_pair's_order": {"agree": 1, "disagree": 0}, "mean_difference": 0.805, "mean_absolute_difference_as_percent_of_the_mean_size": 13.1, "mean_absolute_difference_in_changes_between_members_as_percent_of_their_mean_size": 2.2}, "r²SCAN against HSE06": {"on_each_member's_sign": {"agree": 2, "disagree": 0}, "on_each_pair's_order": {"agree": 1, "disagree": 0}, "mean_difference": -0.765, "mean_absolute_difference_as_percent_of_the_mean_size": 12.4, "mean_absolute_difference_in_changes_between_members_as_percent_of_their_mean_size": 0.7}}}, {"quantity": "the mean of the two charges' relaxation energies, in eV", "methods_and_checks": ["DFT, in supercells of 120 to 224 sites, with the screened hybrid HSE06, r²SCAN with 1/ε∞ of exact exchange (DD-r²SCAN), the middle-range hybrid HISS and plain r²SCAN. Each has its own band edges and its own curves, along the line between the two charges' minima. A small v is a vacancy. These missed their lab check: 20 in HSE06, mostly in GaN, were too large by 0.17 eV on average (53% of their mean), as an offset and not a factor, though changes within a host were good to 28%."], "members": [{"member": "v_O", "HSE06": 1.86, "DD-r²SCAN": 1.9, "HISS": 1.92, "r²SCAN": 1.81}, {"member": "F_O", "note": "0 is never the stable charge. Its own record has further notes. HSE06's, DD-r²SCAN's, HISS's and r²SCAN's rest on an extended curve.", "DD-r²SCAN": 2.73}]}, {"quantity": "the classical barrier to capturing an electron, in eV, where the level is in the gap and the curves give one under 2.5", "methods_and_checks": ["DFT, in supercells of 120 to 224 sites, with the screened hybrid HSE06, r²SCAN with 1/ε∞ of exact exchange (DD-r²SCAN), the middle-range hybrid HISS and plain r²SCAN. Each has its own band edges and its own curves, along the line between the two charges' minima. A small v is a vacancy. These missed their lab check: half of 16 in HSE06 were 0.12 to 2.3 eV where the measured activation energy is under 0.09, so a high one doesn't show that the real capture is slow."], "members": [{"member": "v_O"}, {"member": "F_O", "note": "0 is never the stable charge. Its own record has further notes. HSE06's is 0.0 to 0.1, by where the extension begins. DD-r²SCAN's, HISS's and r²SCAN's rest on an extended curve.", "DD-r²SCAN": 0.01, "HISS": 0.06}]}]}